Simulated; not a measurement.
{"formula": "Ba2MnF6", "space_group": "I4/mmm", "property": "effective masses", "method": {"name": "r²SCAN+U without spin–orbit coupling or phonons, as the bare bands' conductivity masses, averaged over each edge's carriers at 300 K", "program": "The DFT code and BoltzTraP2 26.3.1"}, "notes": ["A carrier's mass is the harmonic mean over directions.", "The distance to the next band is the least at one k-point, among the states within 0.1 eV of the edge.", "The moments are held in their order, which a real crystal may have lost at 300 K. Another order, even of nearly the same energy, can halve or double a heavy mass.", "Values are capped at 50 mₑ. A heavier mass is only rough, and the interpolation's noise can make it far too light.", "These masses can depend strongly on the U, and with the same U two codes differed by a quarter in one of our tests. Real carriers in such a crystal may hop as small polarons, which are left out.", "The remaining notes are on the crystal's structure and ground state.", "In our tests on five chlorides and bromides, the gap in r²SCAN with a U was up to 1.5 eV too narrow. We have tested no fluoride, whose gap may be several eV too narrow.", "r²SCAN+U can choose the wrong magnetic order, or give one to a crystal that really has none."], "caution": "Some of these results are doubtful; see the notes after them.", "structure": {"cell": {"a": 4.195, "c": 16.146}, "sites": [["Ba", "4e", 0, 0, 0.3456], ["Mn", "2a", 0, 0, 0], ["F", "4c", 0, 0.5, 0], ["F", "4d", 0, 0.5, 0.25], ["F", "4e", 0, 0, 0.1268]], "relaxed_in": "r²SCAN+U (U = 1.7 eV on Mn)", "starting_structure": "a calculated one from the Alexandria database"}, "values": {"electron_mass_mₑ": 0.61, "electron_masses_by_direction_mₑ": {"in the ab plane": 0.6, "along c": 0.63}, "electron_density_of_states_mass_mₑ": 0.6, "effective_density_of_conduction_states_at_300_K_per_cm3": 1.2e+19, "distance_to_the_next_conduction_band_of_its_spin_eV": 0.83, "hole_mass_mₑ": 32, "hole_masses_by_direction_mₑ": {"in the ab plane": 21, "along c": "over 50"}, "hole_density_of_states_mass_mₑ": 22, "effective_density_of_valence_states_at_300_K_per_cm3": 2.6e+21, "distance_to_the_next_valence_band_of_its_spin_eV": 0.41}, "ground_state": {"method": "r²SCAN+U", "program": "dft", "energy_above_hull_meV_per_atom": 23, "magnetic_order": "antiferromagnetic"}, "notes_on_the_results": {"notes": ["Holes: 21.1 mₑ in the ab plane and 4200 along c, with a harmonic mean of 31.6. Their density-of-states mass, with all bands and valleys, is 21.9 mₑ. At the edge's own wavevector, the next band of its spin lies 0.44 eV lower. Among the states within 0.1 eV of the edge, that vertical distance falls to about 0.41 eV.", "The magnetic cell is twice as large as the crystal's primitive cell. That folds the bands, so the next band can be the same one, brought from another wavevector.", "The remaining notes are on the crystal's structure and ground state.", "Another structure of this formula, one from Alexandria in space group P-3m1, lies 11 meV per atom below the crystal."], "on_the_method": {"known_error": "We have no test on magnets or on bands as narrow as its holes', whose masses depend strongly on the functional and the U, and whose real carriers often hop as small polarons."}}, "run_times": {"this_property": ["r²SCAN+U single point with band energies, 5 runs (18 atoms, 160 k-points, spin-polarised): from 14 s (bands at 42 k-points) to 67 s (bands at 320 k-points) on 16 vCPUs (AMD EPYC), summing to 3.0 min.", "BoltzTraP2, band interpolation and Boltzmann transport (18 atoms, 6 bands, 230 irreducible k-points): 3 s on 4 vCPUs (AMD EPYC).", "Together these used 48 vCPU-minutes."]}}